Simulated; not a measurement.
{"formula": "Sr2Pt3AuGa4", "space_group": "P-4m2", "property": "electric field gradients and quadrupole couplings", "method": {"name": "r²SCAN", "program": "dft", "known_error": "These runs use's own PAW data, which differ from the ground state's."}, "notes": ["The gradients are for atoms at rest. Vzz is the tensor's principal value of largest size. A coupling is the size of eQVzz/h, for the isotope's tabulated quadrupole moment Q (Stone, IAEA, INDC(NDS)-0833, 2021). A site's number counts its element's sites in the structure's order.", "Spin–orbit coupling is left out, which can move the gradients at and beside Pt and Au. In our tests it moved some heavy elements' by next to nothing, and Bi's in Bi₂Se₃ by over half."], "structure": {"cell": {"a": 4.476, "c": 10.086}, "sites": [["Sr", "2g", 0, 0.5, 0.2494], ["Pt", "1a", 0, 0, 0], ["Pt", "2g", 0, 0.5, 0.6243], ["Au", "1b", 0.5, 0.5, 0], ["Ga", "1c", 0.5, 0.5, 0.5], ["Ga", "1d", 0, 0, 0.5], ["Ga", "2g", 0, 0.5, 0.8729]], "relaxed_in": "r²SCAN", "starting_structure": "a calculated one from the Alexandria database"}, "values": {"sites": {"Sr": {"Vzz_1e21_V_per_m2": 1.39, "asymmetry": 0.39, "isotope": "87Sr", "quadrupole_coupling_size_MHz": 10.3, "highest_NQR_line_MHz": 1.69}, "Pt1": {"Vzz_1e21_V_per_m2": 16.2, "asymmetry": 0.0}, "Pt2": {"Vzz_1e21_V_per_m2": -5.81, "asymmetry": 0.07}, "Au": {"Vzz_1e21_V_per_m2": 19.9, "asymmetry": 0.0, "Vzz_axis": "along c", "isotope": "197Au", "quadrupole_coupling_size_MHz": 263, "highest_NQR_line_MHz": 132}, "Ga1": {"Vzz_1e21_V_per_m2": null}, "Ga2": {"Vzz_1e21_V_per_m2": null}, "Ga3": {"Vzz_1e21_V_per_m2": -3.38, "asymmetry": 0.77, "isotope": "69Ga", "quadrupole_coupling_size_MHz": 14.0, "highest_NQR_line_MHz": 7.65}}}, "ground_state": {"method": "r²SCAN", "program": "dft", "energy_above_hull_meV_per_atom": 8, "magnetic_order": "none"}, "notes_on_the_results": {"notes": ["In 10²¹ V/m², Vzz comes out as +0.05 (asymmetry 0.00) at Ga1 and −0.22 (asymmetry 0.00) at Ga2. That isn't given as a value, since it changes much with the k-points.", "By Löwdin's projections in the DFT code, Au's d orbitals hold 9.59 electrons, and dxy + dx²−y² − (dxz + dyz)/2 − dz² is −0.01, with z along the axis of Vzz. These counts move charge from anions to cations, so they compare only between sites with like neighbours, and to about 0.03 electron. A positive imbalance makes Vzz more positive, but uneven p orbitals, which aren't counted, often outweigh it.", "The gradient at Pt1 and Pt2 is what is left of large parts that cancel.", "The gradient at Au is less sure than the known error says. Those of linear gold(I) were 11 to 38% too small, and those of square-planar gold(III) up to 1.9 mm/s off, most of all where the measured one is near zero.", "At Sr, Pt1, Pt2 and Ga3, a coarser mesh of k-points may change the gradient by up to a quarter, or by 0.04 × 10²¹ V/m² where it is small.", "We haven't compared a gradient at Pt1 and Pt2 with measurement, so the known error doesn't cover it."]}, "run_times": {"this_property": ["r²SCAN single point with electric field gradients (10 atoms, 1,960 k-points): 2.7 min on 4 vCPUs (Intel Xeon).", "r²SCAN single point with electric field gradients on a coarser k-mesh as a check (10 atoms, 968 k-points): 93 s on 4 vCPUs (Intel Xeon).", "r²SCAN single point (10 atoms, 432 k-points): 46 s on 4 vCPUs (AMD EPYC).", "Together these used 20 vCPU-minutes."]}}